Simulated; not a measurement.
{"formula": "SrAu3Be", "space_group": "P4/nmm", "property": "electric field gradients and quadrupole couplings", "method": {"name": "r²SCAN", "program": "dft", "known_error": "These runs use's own PAW data, which differ from the ground state's."}, "notes": ["The gradients are for atoms at rest. Vzz is the tensor's principal value of largest size. A coupling is the size of eQVzz/h, for the isotope's tabulated quadrupole moment Q (Stone, IAEA, INDC(NDS)-0833, 2021). A site's number counts its element's sites in the structure's order.", "Spin–orbit coupling is left out, which can move the gradients at and beside Au. In our tests it moved some heavy elements' by next to nothing, and Bi's in Bi₂Se₃ by over half."], "caution": "Some of these results are doubtful; see the notes after them.", "structure": {"origin_choice": 2, "cell": {"a": 6.375, "c": 4.928}, "sites": [["Sr", "2a", 0.75, 0.25, 0], ["Au", "2c", 0.25, 0.25, 0.1341], ["Au", "4e", 0, 0, 0.5], ["Be", "2c", 0.25, 0.25, 0.6735]], "relaxed_in": "r²SCAN", "starting_structure": "a calculated one, made by putting other elements into a structure from the Materials Project or the Crystallography Open Database and relaxing it with the learned potential PET-OMat"}, "values": {"sites": {"Sr": {"Vzz_1e21_V_per_m2": 1.4, "asymmetry": 0.0, "isotope": "87Sr", "quadrupole_coupling_size_MHz": 10.4, "highest_NQR_line_MHz": 1.73}, "Au1": {"Vzz_1e21_V_per_m2": -24.9, "asymmetry": 0.0, "Vzz_axis": "along c (towards a neighbouring Be)", "isotope": "197Au", "quadrupole_coupling_size_MHz": 330, "highest_NQR_line_MHz": 165}, "Au2": {"Vzz_1e21_V_per_m2": -24.6, "asymmetry": 0.41, "Vzz_axis": "at 30° to its shortest bond (to Be)", "isotope": "197Au", "quadrupole_coupling_size_MHz": 325, "highest_NQR_line_MHz": 167}, "Be": {"Vzz_1e21_V_per_m2": -0.27, "asymmetry": 0.0, "isotope": "9Be", "quadrupole_coupling_size_MHz": 0.35, "highest_NQR_line_MHz": 0.175}}}, "ground_state": {"method": "r²SCAN", "program": "dft", "energy_above_hull_meV_per_atom": 8, "magnetic_order": "none"}, "notes_on_the_results": {"notes": ["By Löwdin's projections in the DFT code, Au1's d orbitals hold 9.64 electrons, and dxy + dx²−y² − (dxz + dyz)/2 − dz² is +0.08, with z along the axis of Vzz; Au2's d orbitals hold 9.67 electrons, and dxy + dx²−y² − (dxz + dyz)/2 − dz² is +0.06, with z along the axis of Vzz. These counts move charge from anions to cations, so they compare only between sites with like neighbours, and to about 0.03 electron. A positive imbalance makes Vzz more positive, but uneven p orbitals, which aren't counted, often outweigh it.", "The gradient at Au1 and Au2 is less sure than the known error says. Those of linear gold(I) were 11 to 38% too small, and those of square-planar gold(III) up to 1.9 mm/s off, most of all where the measured one is near zero.", "At Sr and Be, a coarser mesh of k-points may change the gradient by up to a quarter, or by 0.04 × 10²¹ V/m² where it is small."]}, "run_times": {"this_property": ["r²SCAN single point with electric field gradients (10 atoms, 1,944 k-points): 47 s on 4 vCPUs (Intel Xeon).", "r²SCAN single point with electric field gradients on a coarser k-mesh as a check (10 atoms, 882 k-points): 55 s on 4 vCPUs (Intel Xeon).", "r²SCAN single point (10 atoms, 432 k-points): 16 s on 4 vCPUs (AMD EPYC).", "Together these used 7.9 vCPU-minutes."]}}